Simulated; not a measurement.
{"formula": "Y4SnTeSe2", "space_group": "P2/m", "property": "Bader charges", "method": {"name": "r²SCAN+rVV10, with Bader's analysis of the density", "program": "our DFT code", "known_error": "In our tests on over 100 crystals, our DFT code's and VASP's mean charges of an element differed by 0.01 e in the median, and by about 0.3 e at most, in perchlorates, where our DFT code's match a calculation with all the electrons."}, "notes": ["Sites are numbered by element in the order of the structure's list, and are given only where an element's atoms differ by 0.05 e or more.", "A Bader charge is not an oxidation state: in a salt it's usually smaller, and in an alloy it also counts how the atoms share the space.", "Our own script averages the atoms' charges, and gives any maximum of the density on a bond between two like atoms of a non-metal or metalloid to those atoms.", "Electrons between the atoms, as in an electride, count as an atom's unless the density has a maximum there.", "The values leave out spin–orbit coupling."], "structure": {"cell": {"a": 7.291, "b": 4.213, "c": 7.342, "beta": 109.42}, "sites": [["Y", "2m", 0.2669, 0, 0.7659], ["Y", "2n", 0.2598, 0.5, 0.2458], ["Sn", "1a", 0, 0, 0], ["Te", "1f", 0, 0.5, 0.5], ["Se", "1e", 0.5, 0.5, 0], ["Se", "1g", 0.5, 0, 0.5]], "relaxed_in": "r²SCAN+rVV10", "starting_structure": "a calculated one from the Alexandria database"}, "values": {"mean_charges_e": {"Y": 1.69, "Sn": -2.0, "Te": -1.5, "Se": -1.62}, "charges_of_unlike_sites_e": {"Se1": -1.67, "Se2": -1.58}, "mean_basin_volumes_Å3": {"Y": 16.7, "Sn": 40.2, "Te": 39.5, "Se": 33.1}}, "ground_state": {"method": "r²SCAN+rVV10", "program": "our DFT code", "energy_above_hull_meV_per_atom": 26, "magnetic_order": "none"}, "run_times": {"this_property": ["Our DFT code, r²SCAN+rVV10 single point with Bader charges (8 atoms, 420 k-points): 16 s on 16 vCPUs (AMD EPYC)."]}}